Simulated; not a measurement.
{"formula": "Ba6AgAu3", "space_group": "P2_1/m", "property": "relaxed structure and formation energy", "method": {"name": "r²SCAN", "program": "dft", "known_error": "On alloys and other crystals with few anions or none in our tests, it missed measured formation enthalpies by 0.05 eV per atom and volumes by 1.5% on average. Its competing phases and elements may have used any of our builds. Put on one zero, their energies agreed within 0.13 meV per atom in nine of ten, but about one magnetic run in fifty ended in another state."}, "notes": ["A learned potential took the relaxation's first steps, and DFT finished it. No distortion of lower symmetry was looked for, except any that an order of spins or orbitals brings, so the crystal may be unstable against one.", "The values with spin–orbit coupling rest on a further run, with no atom moved. All the others leave it out.", "The hull is built from a list of measured and predicted phases of these elements, in the same method. Most of those were relaxed by a learned potential and then loosely by DFT, which in a few left the potential's cell as it was.", "In our tests the cohesive energies of 22 transition metals missed by 0.4 eV per atom on average, and a compound carries its elements' errors in proportion.", "The states at the Fermi level are averaged over about 0.1 eV.", "A label such as Ba1 counts that element's sites, in the structure's order.", "The formation energy is relative to bcc Ba, fcc Ag and fcc Au.", "Our list of phases has no other structure of this formula, so none was compared."], "structure": {"cell": {"a": 13.596, "b": 4.773, "c": 13.834, "beta": 109.12}, "sites": [["Ba", "2e", 0.0359, 0.25, 0.3926], ["Ba", "2e", 0.1038, 0.25, 0.9393], ["Ba", "2e", 0.3843, 0.25, 0.5417], ["Ba", "2e", 0.5731, 0.25, 0.9041], ["Ba", "2e", 0.7077, 0.25, 0.2434], ["Ba", "2e", 0.7669, 0.25, 0.7303], ["Ag", "2e", 0.4475, 0.25, 0.3011], ["Au", "2e", 0.0639, 0.25, 0.1664], ["Au", "2e", 0.3415, 0.25, 0.9242], ["Au", "2e", 0.8033, 0.25, 0.4985]], "relaxed_in": "r²SCAN", "before_relaxation": {"source": "a calculated one from the Alexandria database", "space_group": "P2_1/m", "cell": {"a": 13.688, "b": 4.809, "c": 13.964, "beta": 108.97}, "sites": [["Ba", "2e", 0.0335, 0.25, 0.3906], ["Ba", "2e", 0.1042, 0.25, 0.9394], ["Ba", "2e", 0.3846, 0.25, 0.541], ["Ba", "2e", 0.5733, 0.25, 0.904], ["Ba", "2e", 0.7037, 0.25, 0.2427], ["Ba", "2e", 0.7674, 0.25, 0.7288], ["Ag", "2e", 0.4467, 0.25, 0.3005], ["Au", "2e", 0.0638, 0.25, 0.1655], ["Au", "2e", 0.3413, 0.25, 0.9243], ["Au", "2e", 0.8053, 0.25, 0.4971]]}}, "values": {"formation_energy_eV_per_atom": -0.526, "energy_above_hull_meV_per_atom": 24, "cohesive_energy_eV_per_atom": 3.06, "band_gap_eV": 0.0, "states_at_fermi_level_per_eV_per_atom": 0.64, "unenhanced_sommerfeld_coefficient_mJ_per_K2_per_mol_of_atoms": 1.51, "density_g_per_cm3": 5.96, "volume_Å3_per_atom": 42.41, "magnetic_order": "none", "formation_energy_with_spin_orbit_eV_per_atom": -0.525, "band_gap_with_spin_orbit_eV": 0.0, "states_at_fermi_level_with_spin_orbit_per_eV_per_atom": 0.61, "dimensions_of_bonding": 3, "is_polar": false, "nearest_neighbours_Å": {"Ba–Au": 3.24, "Ba–Ag": 3.52}, "neighbours": {"Ba1": "4 Au (2 at 3.25, 1 at 3.27 and 1 at 3.90 Å) and 5 Ba (2 at 4.17, 1 at 4.26 and 2 at 4.33 Å)", "Ba2": "4 Au (2 at 3.29, 1 at 3.31 and 1 at 3.36 Å)", "Ba3": "2 Au at 3.40 Å, 3 Ag (2 at 3.52 and 1 at 3.70 Å) and 7 Ba at 4.31 to 4.50 Å", "Ba4": "3 Au (1 at 3.25 and 2 at 3.30 Å), 2 Ag at 3.65 Å and 1 Ba at 4.11 Å", "Ba5": "3 Au (2 at 3.24 and 1 at 3.34 Å), 1 Ag at 3.87 Å and 6 Ba at 4.26 to 4.44 Å", "Ba6": "3 Au (2 at 3.30 and 1 at 3.40 Å), 2 Ag at 3.68 Å and 5 Ba (1 at 4.11, 2 at 4.33 and 2 at 4.36 Å)", "Ag": "8 Ba at 3.52 to 3.87 Å", "Au1": "6 Ba at 3.27 to 3.36 Å [octahedron, angles 82 to 98°]", "Au2": "6 Ba at 3.24 to 3.31 Å [octahedron, angles 85 to 95°]", "Au3": "7 Ba (6 at 3.25 to 3.40 and 1 at 3.90 Å)"}, "lowest_mixture_of_other_formulas": [{"formula": "Ba3Au2", "space_group": "R-3", "share_of_atoms": 0.5, "formation_energy_eV_per_atom": -0.657, "structure_is_from": "the Materials Project"}, {"formula": "Ba2Au", "space_group": "Fd-3m", "share_of_atoms": 0.3, "formation_energy_eV_per_atom": -0.562, "structure_is_from": "Alexandria"}, {"formula": "BaAg", "space_group": "Pnma", "share_of_atoms": 0.2, "formation_energy_eV_per_atom": -0.267, "structure_is_from": "the Materials Project"}], "energy_above_that_mixture_meV_per_atom": 24}, "notes_on_the_results": {"notes": ["The relaxed crystal is itself among the listed phases, one from Alexandria.", "No lower state came from starting with parallel spins."]}, "run_times": {"relaxation_and_ground_state": ["The learned potential PET-MAD, first guess at the structure, which DFT may not use (20 atoms): 9 s on 4 vCPUs (AMD EPYC).", "r²SCAN single point, 4 runs (20 atoms): from 14 s (48 k-points, light settings) to 36 s (48 k-points, spin-polarised, light settings) on 16 vCPUs (Intel Xeon), summing to 1.7 min.", "r²SCAN relaxation, 2 runs (20 atoms): 40 s (48 k-points, 5 steps) and 67 s (120 k-points, 3 steps) on 16 vCPUs (Intel Xeon).", "r²SCAN single point with band energies (20 atoms, 56 k-points, bands at 108 k-points): 63 s on 16 vCPUs (Intel Xeon).", "r²SCAN single point with density of states (20 atoms, 30 k-points, 240-point k-mesh for the density of states): 40 s on 16 vCPUs (Intel Xeon).", "r²SCAN+SOC single point with density of states (20 atoms, 30 k-points, 240-point k-mesh for the density of states): 1.8 min on 16 vCPUs (Intel Xeon).", "Together these used 1.9 vCPU-hours."]}}